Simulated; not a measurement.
{"formula": "K2SbCl3F2", "space_group": "P2_12_12_1", "property": "band gap under pressure", "method": {"name": "r²SCAN, from cells of slightly less and more volume with the shape and atoms relaxed, at 0 K", "program": "dft", "known_error": "In our tests of r²SCAN on nine mostly stiff crystals without moments, the gap's dE/d ln V was on average 1.0 eV from the measured one and its dE/dP 7 meV per GPa, though a soft crystal's error per GPa can be many times that."}, "notes": ["The slopes leave out spin–orbit coupling, which can change them.", "The remaining notes are on the crystal's structure and ground state.", "The gap of a halide in r²SCAN is typically 25 to 35% too narrow, by our tests.", "With spin–orbit coupling a gap in r²SCAN is usually too narrow, so it needn't be nearer the real one than the gap without."], "caution": "Some of these results are doubtful; see the notes after them.", "structure": {"cell": {"a": 7.724, "b": 8.11, "c": 12.778}, "sites": [["K", "4a", 0.0129, 0.1485, 0.3484], ["K", "4a", 0.0435, 0.0293, 0.7082], ["Sb", "4a", 0.1137, 0.1158, 0.0247], ["Cl", "4a", 0.0791, 0.8318, 0.9227], ["Cl", "4a", 0.2342, 0.3325, 0.1546], ["Cl", "4a", 0.2482, 0.2839, 0.8474], ["F", "4a", 0.1103, 0.9714, 0.1531], ["F", "4a", 0.1424, 0.9543, 0.5183]], "relaxed_in": "r²SCAN", "starting_structure": "a measured one from the Crystallography Open Database"}, "values": {"gap_slope_with_pressure_meV_per_GPa": -0.2, "gap_slope_with_log_volume_eV": 0.0, "least_direct_gap_slope_with_log_volume_eV": -0.05, "hydrostatic_bulk_modulus_GPa": 16.9}, "ground_state": {"method": "r²SCAN", "program": "dft", "energy_above_hull_meV_per_atom": 0, "band_gap_eV": 4.57, "band_gap_with_spin_orbit_eV": 4.43, "magnetic_order": "none"}, "notes_on_the_results": {"notes": ["With 2% less and more volume (steps of 0.02 in ln V), and the shape and atoms relaxed, the pressure changes by +0.36 and −0.31 GPa, which is a bulk modulus of 16.9 GPa. Each 1% of volume changes a by 0.52%, b by 0.23% and c by 0.24%.", "The r²SCAN gap changes by −1 meV when squeezed and by −1 meV when stretched, so dE/d ln V is 0.00 eV and dE/dP is −0.2 meV per GPa. The two sides differ, so that slope is rough.", "The least direct gap changes by +1 meV when squeezed and by −1 meV when stretched, so its dE/d ln V is −0.05 eV and its dE/dP is 3.1 meV per GPa.", "A slope of under 1 eV in the volume is within the method's error, so even its sign is unsure.", "The remaining notes are on the crystal's structure and ground state.", "The ground state's band edges weren't searched for again with spin–orbit coupling, so its gap with that may be too wide."]}, "run_times": {"this_property": ["r²SCAN relaxation in a fixed cell, 6 runs (32 atoms, 75 k-points): from 71 s (4 steps) to 2.2 min (5 steps) on 16 vCPUs (Intel Xeon), summing to 10 min.", "r²SCAN single point with band energies, 3 runs (32 atoms, 18 k-points, bands at 22 k-points): 19 to 37 s each on 16 vCPUs, summing to 88 s.", "Together these used 3.1 vCPU-hours."]}}